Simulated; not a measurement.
{"formula": "C4H11N9O8", "space_group": "P-1", "property": "spin–orbit splittings at the band edges", "method": {"name": "r²SCAN with spin–orbit coupling", "program": "dft", "known_error": "In our tests on 11 semiconductors with no atom heavier than tellurium, r²SCAN's split-off energies were typically 5% under the measured ones (in Carrier and Wei, arXiv:cond-mat/0403409), while its gaps are usually too narrow, and its spin splittings have had only one test against measurement (Sakano et al., arXiv:1205.3005)."}, "notes": ["The bands, and so the gap, were made self-consistent with spin–orbit coupling, with no atom moved.", "The crystal has an inversion, which with time reversal keeps every level twofold, so no band's spins are split.", "Coordinates of k are in the reciprocal axes of the conventional cell.", "The remaining notes are on the crystal's structure and ground state.", "In a crystal of molecules, the gap in r²SCAN+rVV10 was typically 35 to 45% narrower than by G₀W₀ in our tests."], "structure": {"cell": {"a": 6.146, "b": 8.436, "c": 12.527, "alpha": 109.05, "beta": 103.93, "gamma": 94.28}, "sites": [["C", "2i", 0.2232, 0.3616, 0.3065], ["C", "2i", 0.2426, 0.3109, 0.4582], ["C", "2i", 0.2574, 0.23, 0.5437], ["C", "2i", 0.2727, 0.031, 0.6172], ["H", "2i", 0.1753, 0.9579, 0.1174], ["H", "2i", 0.1194, 0.2698, 0.9229], ["H", "2i", 0.2186, 0.8197, 0.2428], ["H", "2i", 0.219, 0.7068, 0.3232], ["H", "2i", 0.229, 0.783, 0.0443], ["H", "2i", 0.2491, 0.9656, 0.433], ["H", "2i", 0.2551, 0.5733, 0.5627], ["H", "2i", 0.2801, 0.2148, 0.7888], ["H", "2i", 0.2832, 0.5353, 0.9165], ["H", "2i", 0.3182, 0.6724, 0.8584], ["H", "2i", 0.3864, 0.32, 0.9769], ["O", "2i", 0.1615, 0.8387, 0.1079], ["O", "2i", 0.2109, 0.1986, 0.1187], ["O", "2i", 0.2032, 0.4687, 0.1602], ["O", "2i", 0.243, 0.822, 0.3239], ["O", "2i", 0.2576, 0.3248, 0.9144], ["O", "2i", 0.2863, 0.6942, 0.7097], ["O", "2i", 0.3079, 0.963, 0.8104], ["O", "2i", 0.3342, 0.6566, 0.9334], ["N", "2i", 0.2112, 0.3414, 0.1862], ["N", "2i", 0.2299, 0.2319, 0.3457], ["N", "2i", 0.2304, 0.5137, 0.384], ["N", "2i", 0.242, 0.4791, 0.4817], ["N", "2i", 0.2581, 0.0609, 0.5165], ["N", "2i", 0.2736, 0.8706, 0.6153], ["N", "2i", 0.2693, 0.3071, 0.6549], ["N", "2i", 0.2789, 0.1817, 0.6998], ["N", "2i", 0.2909, 0.8485, 0.7166]], "relaxed_in": "r²SCAN+rVV10", "starting_structure": "a measured one from the Crystallography Open Database"}, "values": {"r²SCAN_gap_without_the_coupling_eV": 2.26, "r²SCAN_gap_with_the_coupling_eV": 2.26, "valence_top_at": "zone-boundary point k = (0, 0.5, 0)", "conduction_bottom_at": "zone-boundary point k = (0.5, 0.5, −0.5)", "valence_spin_splitting_meV": 0, "valence_spin_splitting_coefficient_α_eV_Å": 0, "conduction_spin_splitting_meV": 0, "conduction_spin_splitting_coefficient_α_eV_Å": 0}, "ground_state": {"method": "r²SCAN+rVV10", "program": "dft", "energy_above_hull_meV_per_atom": 342, "magnetic_order": "none"}, "notes_on_the_results": {"notes": ["Without the coupling, neither edge is a threefold level that lies clear of the other bands, so no split-off energy is given.", "The remaining notes are on the crystal's structure and ground state.", "Its volume ends 7% smaller than in the measured structure from which it began. The calculation leaves out thermal and zero-point expansion."]}, "run_times": {"this_property": ["r²SCAN single point, 2 runs (64 atoms): 15 s (72 k-points) and 19 s (20 k-points) on 16 vCPUs.", "r²SCAN single point with band energies, 2 runs (64 atoms, 20 k-points): 11 s (bands at 30 k-points) and 23 s (bands at 82 k-points) on 16 vCPUs (AMD EPYC).", "r²SCAN+SOC single point with band energies (64 atoms, 20 k-points, with a search for the band edges over many further k-points): 69 s on 16 vCPUs (Intel Xeon).", "Together these used 37 vCPU-minutes."]}}